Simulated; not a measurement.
{"formula": "MnNb2O6", "space_group": "C2/m", "property": "orbital make-up of the electronic states", "method": {"name": "r²SCAN+U (U = 1.7 eV on Mn), with Löwdin's projections of the states", "program": "our DFT code", "known_error": "In our tests on eleven compounds of Cr to Ni, VASP's U, which acts on other orbitals than our DFT code's, gave the d states 1 to 9 points more of the valence edge, in one made the lowest empty state another band's, and moved the d states' centre up by up to 0.4 eV and the anion's p down by up to 0.6 in the five where those were compared, while another choice of orbitals often changes a share by 10 to 60% of itself."}, "notes": ["Our DFT code projects the states on free atoms' orbitals, made orthogonal by Löwdin's method, and our own script averages over energy, so counts and shares are approximate.", "A shell's centre is the mean energy of the middle 80% of its filled states, over all its element's atoms, and its marks are the means around their 10% and 90% points. Its count includes its share of the bonds, so a formally empty shell has one too.", "What a shell has below the lowest energy that is counted, as in the 2s bands of N, O and F, is left out, so its count can be short.", "Energies are from the valence-band top, and states are counted down to −12 eV. A shell may have gaps between its marks, so its centre is a mean and needn't be a level. Weight in a distant band can pull a mark far out, and the centre too.", "The U lowers the filled states of the shell that it acts on and raises the empty ones, so these figures depend on its size.", "The shares of the highest filled and the lowest empty state are means over any states that are degenerate with them. Those within 0.3 eV can differ, since a flatter band nearby can outweigh that state.", "The rest of the states lies in shells that aren't named, such as most elements' outer s, or in no orbital, as between the atoms. Most metals' empty p shells aren't projected on, so their neighbours' counts and shares take in part of that weight.", "The remaining notes are on the crystal's structure and ground state.", "In our tests on oxides of divalent Mn or Ni, the gap in r²SCAN with a U was mostly too narrow, by up to 1.8 eV.", "r²SCAN+U can choose the wrong magnetic order, or give one to a crystal that really has none."], "structure": {"cell": {"a": 9.902, "b": 3.768, "c": 6.8, "beta": 115.3}, "sites": [["Mn", "2a", 0, 0, 0], ["Nb", "4i", 0.1819, 0, 0.6422], ["O", "4i", 0.017, 0, 0.7036], ["O", "4i", 0.3027, 0, 0.4322], ["O", "4i", 0.3452, 0, 0.8992]], "relaxed_in": "r²SCAN+U (U = 1.7 eV on Mn)", "starting_structure": "a calculated one from the Open Quantum Materials Database"}, "values": {"filled_shells": {"Mn 3d": {"electrons_per_atom": 5.1, "centre_eV": -2.37, "lower_mark_eV": -4.5, "upper_mark_eV": -0.5}, "Nb 4d": {"electrons_per_atom": 2.6, "centre_eV": -4.66, "lower_mark_eV": -6.2, "upper_mark_eV": -2.4}, "O 2p": {"electrons_per_atom": 4.9, "centre_eV": -3.43, "lower_mark_eV": -5.7, "upper_mark_eV": -1.8}}, "shares_within_0.3_eV_of_the_valence_band_top_percent": {"Mn 3d": 50, "O 2p": 39, "Nb 4d": 6, "the rest": 5}, "shares_within_0.3_eV_of_the_conduction_band_bottom_percent": {"Nb 4d": 77, "O 2p": 15, "Mn 3d": 2, "the rest": 6}, "shares_of_the_highest_filled_state_percent": {"Mn 3d": 49, "O 2p": 42, "Nb 4d": 4, "the rest": 5}, "shares_of_the_lowest_empty_state_percent": {"Nb 4d": 79, "O 2p": 15, "Mn 3d": 4, "the rest": 2}}, "ground_state": {"method": "r²SCAN+U", "program": "our DFT code", "energy_above_hull_meV_per_atom": 44, "magnetic_order": "antiferromagnetic"}, "notes_on_the_results": {"notes": ["The remaining notes are on the crystal's structure and ground state.", "The crystal lies 44 meV per atom above another structure of this formula, a measured one (COD 8103682) in space group Pbcn."]}, "run_times": {"this_property": ["Our DFT code, r²SCAN+U single point with density of states (18 atoms, 147 k-points, 1,350-point k-mesh for the density of states, spin-polarised): 99 s on 16 vCPUs (AMD EPYC)."]}}